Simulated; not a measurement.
{"formula": "Au2SnF8", "space_group": "P-1", "property": "Seebeck coefficient against doping and temperature", "of": {"carriers": "electrons"}, "method": {"name": "Boltzmann equation at a constant relaxation time, on r²SCAN's bands with spin–orbit coupling and without rVV10", "program": "The DFT code and BoltzTraP2 26.3.1", "known_error": "In our only tests with gaps over 1 eV in r²SCAN, on three oxides and TiCoSb, whose gaps reach 2.2 eV, it fell short of all 14 measured coefficients, typically by a third."}, "notes": ["BoltzTraP2 interpolated the bands from 276 k-points that symmetry leaves distinct, and misses further points near the edges by about 1 meV.", "Each mass is that of one parabolic band with as many electrons and the same conductivity or Seebeck coefficient.", "While one sign of carrier conducts, the coefficient depends on how the relaxation time changes with energy, and not on its length. The second set of values has scattering in proportion to the density of states, which in doped crystals missed measurements by more, nearly always falling short, and sometimes had the wrong sign.", "Doping only moves the Fermi level in the static crystal's bands, which is crude at 10²¹ per cm³. Phonon drag and polarons are left out, and whether the crystal can be so doped or so heated isn't calculated.", "The remaining notes are on the crystal's structure and ground state.", "In our tests on compounds of Rh, Ir, Pd, Pt or Au with oxygen or a halogen, the gap in r²SCAN+rVV10 was typically 30 to 50% narrower than HSE06's, which may itself be too wide.", "With spin–orbit coupling a gap in r²SCAN+rVV10 is usually too narrow, so it needn't be nearer the real one than the gap without."], "caution": "Some of these results are doubtful; see the notes after them.", "structure": {"cell": {"a": 5.031, "b": 5.659, "c": 6.012, "alpha": 93.97, "beta": 107.46, "gamma": 104.01}, "sites": [["Au", "2i", 0.244, 0.6529, 0.582], ["Sn", "1a", 0, 0, 0], ["F", "2i", 0.1958, 0.7604, 0.8882], ["F", "2i", 0.2004, 0.2379, 0.8541], ["F", "2i", 0.3128, 0.5629, 0.2979], ["F", "2i", 0.3355, 0.0833, 0.3023]], "relaxed_in": "r²SCAN+rVV10", "starting_structure": "a calculated one from the Alexandria database"}, "values": {"net_doping_per_cm3": [1e+18, 1e+19, 1e+20, 1e+21], "seebeck_coefficient_microvolt_per_K": {"300 K": [-777, -578, -380, -180], "600 K": [-805, -606, -408, -204], "900 K": [-811, -614, -415, -211]}, "seebeck_coefficient_with_scattering_by_density_of_states_microvolt_per_K": {"300 K": [-752, -554, -357, -170], "600 K": [-802, -604, -406, -205], "900 K": [-815, -617, -418, -216]}, "seebeck_coefficient_by_axis_microvolt_per_K": {"best conducting": {"300 K": [-781, -583, -384, -183], "600 K": [-806, -608, -409, -205], "900 K": [-812, -614, -415, -210]}, "second": {"300 K": [-751, -553, -355, -160], "600 K": [-797, -598, -400, -199], "900 K": [-808, -612, -414, -211]}, "third": {"300 K": [-776, -578, -379, -179], "600 K": [-808, -610, -411, -208], "900 K": [-812, -618, -419, -215]}}, "conductivity_over_relaxation_time_1e18_per_ohm_m_s": {"300 K": [0.0058, 0.058, 0.58, 5.6], "600 K": [0.0044, 0.044, 0.44, 4.1], "900 K": [0.0034, 0.034, 0.33, 3.1]}, "conductivity_over_relaxation_time_by_axis_1e18_per_ohm_m_s": {"best conducting": {"300 K": [0.014, 0.14, 1.4, 14], "600 K": [0.011, 0.11, 1.1, 10], "900 K": [0.0084, 0.084, 0.83, 7.8]}, "second": {"300 K": [0.0027, 0.027, 0.27, 2.3], "600 K": [0.0018, 0.018, 0.18, 1.6], "900 K": [0.0013, 0.013, 0.13, 1.2]}, "third": {"300 K": [0.0006, 0.006, 0.059, 0.56], "600 K": [0.00045, 0.0045, 0.045, 0.42], "900 K": [0.00036, 0.0035, 0.035, 0.33]}}, "undoped_seebeck_coefficient_microvolt_per_K": {"900 K": -816}, "undoped_seebeck_coefficient_with_scattering_by_density_of_states_microvolt_per_K": {"900 K": -943}, "undoped_seebeck_coefficient_by_axis_microvolt_per_K": {"best conducting": {"900 K": -990}, "second": {"900 K": -305}, "third": {"900 K": -66}}, "undoped_conductivity_over_relaxation_time_1e18_per_ohm_m_s": {"900 K": 0.00018}, "undoped_conductivity_over_relaxation_time_by_axis_1e18_per_ohm_m_s": {"best conducting": {"900 K": 0.00042}, "second": {"900 K": 9.6e-05}, "third": {"900 K": 3.1e-05}}, "undoped_carriers_of_each_sign_per_cm3": {"900 K": 4.8e+16}, "fermi_level_above_the_conduction_band_bottom_eV": {"300 K": [-0.18, -0.12, -0.06, 0.01], "600 K": [-0.4, -0.28, -0.16, -0.03], "900 K": [-0.63, -0.45, -0.28, -0.09]}, "conductivity_mass_in_electron_masses": {"300 K": [4.8, 4.8, 4.8, 5.1], "600 K": [6.4, 6.4, 6.5, 6.9], "900 K": [8.4, 8.4, 8.5, 9.0]}, "seebeck_mass_in_electron_masses": {"300 K": [9.0, 9.0, 8.9, 8.0], "600 K": [5.6, 5.6, 5.5, 5.0], "900 K": [3.9, 3.9, 3.9, 3.5]}, "highest_power_factor_over_relaxation_time_1e10_W_per_m_K2_s": {"300 K": 18, "600 K": 17, "900 K": 14}, "doping_at_that_power_factor_per_cm3": {"300 K": 9e+20, "600 K": 1e+21, "900 K": 1e+21}, "seebeck_coefficient_at_that_power_factor_microvolt_per_K": {"300 K": -186, "600 K": -204, "900 K": -211}, "gap_of_these_bands_eV": 1.81}, "ground_state": {"method": "r²SCAN+rVV10", "program": "dft", "energy_above_hull_meV_per_atom": 23, "magnetic_order": "none"}, "notes_on_the_results": {"notes": ["The bands have a gap of 1.81 eV, against a gap of 1.93 eV without spin–orbit coupling.", "Within 0.3 eV of their bottom, the conduction bands have minima at Γ (one valley).", "The undoped values hang on the gap, and the coefficient above all on the assumption that electrons and holes have the same relaxation time. At 900 K they hold only for a perfect crystal, since a real one's defects can outnumber so few carriers. At 900 K the coefficient can be tens of μV/K off, since the sums count no state over 18 kT from the Fermi level. At 300 and 600 K the gap is too wide for the sums to give them.", "The values without an axis are for grains of all orientations side by side. In so low a symmetry the axes are the conductivity's principal ones, which are found anew at each doping and temperature. It can conduct under 5% as well along the third as it does at best, so the coefficient there is of little use.", "The highest power factor is sought among the dopings of 10¹⁷ to 10²¹ per cm³ that give the coefficient the carriers' own sign, and leave the Fermi level within 0.5 eV of the gap. At 600 and 900 K it is still rising at one of those limits."]}, "run_times": {"this_property": ["r²SCAN single point (11 atoms, 72 k-points): 12 s on 4 vCPUs (AMD EPYC).", "r²SCAN single point (11 atoms, 280 k-points): 9 s on 16 vCPUs (AMD EPYC).", "r²SCAN single point with band energies (11 atoms, 72 k-points, bands at 246 k-points): 6 s on 16 vCPUs (AMD EPYC).", "r²SCAN single point with band energies, 2 runs (11 atoms, 72 k-points): 10 s (bands at 15 k-points) and 13 s (bands at 30 k-points) on 4 vCPUs (Intel Xeon).", "r²SCAN+SOC single point with band energies, 2 runs (11 atoms, 72 k-points): 22 s (bands at 141 k-points) and 25 s (bands at 175 k-points) on 16 vCPUs.", "BoltzTraP2, band interpolation and Boltzmann transport (11 atoms, 7 bands, 276 irreducible k-points): 5 s on 4 vCPUs (AMD EPYC).", "BoltzTraP2, band interpolation and search for valleys (11 atoms, 7 bands, 276 irreducible k-points): 3 s on 4 vCPUs (AMD EPYC).", "Together these used 19 vCPU-minutes."]}}